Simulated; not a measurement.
{"material": "amorphous In₅₃Sn₃₂Al₁₅ oxide", "family": "amorphous oxide semiconductors", "design": {"base": "In", "second": "Sn", "second_percent": 32, "third": "Al", "third_percent": 15, "fourth": null, "fourth_percent": 0}, "nominal_atomic_percent": {"Al": 5.64, "In": 19.92, "O": 62.41, "Sn": 12.03}, "method": "One cell of this glass, which learned potentials quenched from the melt and DFT then relaxed. One cell's values scatter about the glass's. Springs kept the hot anions from pairing. So fast a quench leaves more disorder than a real glass has, and the composition may really crystallise or unmix. VASP then calculated the cells in r²SCAN+rVV10 at one k-point, without spin. A cell counts as relaxed if no force is over 0.15 eV/Å. A learned potential proposes how the ions follow a strain or a field, and directions in which it slides are pinned. That can leave one cell's modulus a fifth too high. The moduli are Voigt's averages, an upper bound. Neighbours are counted within 1.32 times the cation's usual distance to its three nearest anions, and their means are over the cations. The mean bond length averages each kind of bond's median. The formation energy is from the elements' crystals and molecules, whose runs had their own cutoff and k-meshes, with no correction. The electrons' responses are plain r²SCAN's. ε∞ is from our DFT code, by perturbation theory on a 3×3×3 mesh, with the cells as VASP had relaxed them. The ions' part of κ is VASP's, with Born charges from a finite field at one k-point. The spectrum is VASP's, of independent electrons on a 3×3×3 mesh, with the empty bands raised by HSE06's shift. Tauc's line is fitted where α is 30,000 to 200,000 per cm, and no gap is given where it ends well below the cells' lowest transitions. The index is at 633 nm, from our DFT code's ε∞, with that spectrum's dispersion.", "check_against_measurements": {"summary": "Against measurements on dense films and bulk glasses of oxides and oxynitrides, this method's mean error, and its root-mean-square error in a change, were: density 1% low and 5% (45 cases); Young's modulus 18% low and 21% (29 cases); index 1% high and 3% (34 cases); dielectric constant κ 3% low and 37% (76 cases); Tauc gap 13% low and 23% (31 cases, and 1 with no value). Over amorphous materials of all sorts, they were 1% high and 2% for 50 bond lengths, and 1% high and 13% for 53 coordination numbers. No formation energy or thermal conductivity was compared. Those cases had ε∞ from VASP's finite field at one k-point, so the index and κ with our DFT code's ε∞ haven't been compared with measurements.", "properties": {"density": {"bar": "met", "least_change_taken_as_resolved": "12%"}, "Young's modulus": {"bar": "missed, with an error in a change of 21% (23% among films), against a bar of 11% and 64% for predicting no change", "least_change_taken_as_resolved": "26%"}, "refractive index": {"bar": "missed, with an error in a change of 4.1% among films, against a bar of 3.5% and 19% for predicting no change", "least_change_taken_as_resolved": "7%"}, "dielectric constant κ": {"bar": "missed, with an error in a change of 37% (45% among films), against a bar of 15% and 90% for predicting no change", "least_change_taken_as_resolved": "57%"}, "mean bond length": {"bar": "missed, with an error in a change of 2.7% among films, against a bar of 2% and 22% for predicting no change", "least_change_taken_as_resolved": "4%"}, "mean coordination number": {"bar": "missed, with an error in a change of 13% (15% among films), against a bar of 10% and 69% for predicting no change", "least_change_taken_as_resolved": "17%"}}}, "atoms_in_the_cell": {"Al": 6, "In": 20, "O": 63, "Sn": 12}, "density_g_per_cm3": 6.117, "youngs_modulus_gpa": 101.326, "mean_coordination": 5.421, "mean_bond_length_angstrom": 2.069, "formation_energy_ev_per_atom": -1.989, "static_dielectric_constant": 12.958, "refractive_index": 2.037, "bulk_modulus_gpa": 89.409, "shear_modulus_gpa": 38.641, "electronic_dielectric_constant": 3.971, "hse06_gap_between_levels_at_gamma_ev": 2.765, "failures": [], "structure_from_the_learned_potential": {"cubic_cell_side_angstrom": 10.994, "positions_angstrom": {"Al": [[9.052, 10.573, 6.013], [9.049, 7.391, 10.065], [10.849, 7.899, 5.406], [6.899, 1.211, 7.667], [7.035, 3.632, 5.254], [9.746, 10.153, 10.706]], "In": [[3.975, 9.012, 1.768], [10.023, 7.843, 2.323], [0.506, 10.102, 8.198], [9.47, 2.376, 7.412], [3.07, 4.45, 8.763], [6.34, 9.783, 10.598], [0.54, 10.688, 4.661], [9.149, 1.692, 3.119], [7.005, 6.801, 1.209], [8.261, 6.002, 6.982], [9.841, 4.711, 10.827], [6.378, 3.951, 9.739], [2.064, 6.747, 3.681], [5.924, 9.261, 6.18], [5.767, 6.129, 4.415], [4.296, 5.073, 1.104], [1.474, 2.99, 2.264], [5.927, 1.539, 3.046], [1.339, 10.537, 1.368], [4.031, 10.172, 8.528]], "O": [[5.864, 5.574, 2.409], [9.738, 0.74, 4.852], [2.326, 0.232, 8.393], [5.703, 10.968, 7.447], [4.78, 0.17, 10.248], [3.58, 6.051, 5.19], [9.714, 2.748, 9.516], [10.576, 8.935, 3.99], [0.795, 6.88, 1.983], [4.411, 3.292, 10.005], [9.679, 1.562, 1.086], [10.905, 6.28, 4.427], [9.097, 6.57, 0.683], [1.362, 0.921, 3.025], [7.595, 0.18, 2.623], [6.831, 7.681, 7.286], [1.525, 8.203, 8.235], [0.325, 6.461, 10.275], [1.476, 3.125, 5.624], [4.003, 8.859, 6.865], [2.902, 5.582, 10.592], [5.37, 4.154, 5.011], [2.304, 0.298, 5.612], [10.561, 3.292, 3.315], [9.917, 8.809, 9.55], [10.454, 9.622, 1.222], [1.628, 5.6, 7.42], [5.988, 8.902, 1.509], [4.026, 2.152, 4.074], [2.059, 4.55, 3.648], [8.475, 0.42, 7.435], [2.409, 9.029, 0.293], [7.33, 2.63, 6.668], [0.124, 1.125, 7.277], [0.527, 3.684, 0.488], [1.56, 2.968, 8.805], [5.746, 5.835, 10.69], [6.153, 2.005, 0.974], [6.75, 5.232, 8.23], [6.995, 1.991, 9.256], [7.363, 7.873, 10.203], [3.516, 3.218, 1.604], [9.807, 4.198, 6.478], [7.948, 3.891, 0.188], [10.013, 7.139, 6.768], [10.546, 9.615, 6.376], [2.492, 9.546, 3.15], [7.609, 5.326, 5.165], [5.642, 8.161, 4.318], [7.778, 9.669, 5.254], [7.455, 2.714, 3.82], [8.029, 7.861, 2.777], [4.902, 8.589, 9.621], [3.402, 6.94, 1.929], [2.033, 1.318, 0.375], [4.138, 6.173, 8.064], [9.31, 5.982, 8.977], [5.347, 10.734, 4.248], [3.618, 3.085, 7.043], [4.142, 0.32, 1.934], [1.646, 7.93, 5.425], [8.112, 10.806, 10.628], [0.002, 0.151, 9.991]], "Sn": [[2.898, 7.213, 6.837], [5.825, 6.954, 8.89], [4.15, 1.721, 0.344], [3.419, 3.835, 5.122], [3.374, 0.273, 3.898], [8.018, 1.841, 0.011], [1.894, 7.08, 0.354], [6.955, 9.454, 3.385], [2.002, 1.802, 7.128], [0.045, 4.364, 4.908], [0.199, 6.665, 8.298], [0.507, 2.081, 10.24]]}}, "structure_relaxed_by_dft": {"cubic_cell_side_angstrom": 10.991, "positions_angstrom": {"Al": [[9.05, 10.565, 6.012], [9.035, 7.385, 10.06], [10.832, 7.902, 5.4], [6.9, 1.203, 7.677], [7.034, 3.63, 5.264], [9.744, 10.135, 10.689]], "In": [[3.971, 9.023, 1.76], [10.023, 7.81, 2.326], [0.506, 10.111, 8.185], [9.464, 2.375, 7.417], [3.07, 4.445, 8.76], [6.336, 9.779, 10.592], [0.548, 10.671, 4.64], [9.158, 1.692, 3.128], [7.003, 6.794, 1.217], [8.26, 5.997, 6.993], [9.837, 4.7, 10.822], [6.371, 3.941, 9.744], [2.077, 6.763, 3.673], [5.92, 9.262, 6.176], [5.772, 6.137, 4.421], [4.295, 5.073, 1.123], [1.47, 3.0, 2.273], [5.929, 1.556, 3.054], [1.318, 10.538, 1.354], [4.019, 10.161, 8.537]], "O": [[5.865, 5.571, 2.422], [9.744, 0.735, 4.854], [2.324, 0.237, 8.375], [5.7, 10.955, 7.463], [4.776, 0.164, 10.25], [3.591, 6.061, 5.196], [9.724, 2.759, 9.512], [10.575, 8.927, 3.973], [0.808, 6.867, 1.975], [4.406, 3.267, 9.982], [9.687, 1.56, 1.096], [10.875, 6.288, 4.406], [9.097, 6.565, 0.68], [1.349, 0.927, 3.01], [7.596, 0.191, 2.627], [6.824, 7.678, 7.286], [1.532, 8.21, 8.235], [0.339, 6.443, 10.268], [1.468, 3.138, 5.61], [4.0, 8.859, 6.862], [2.909, 5.571, 10.594], [5.372, 4.148, 4.997], [2.3, 0.313, 5.604], [10.552, 3.307, 3.318], [9.914, 8.793, 9.528], [10.45, 9.585, 1.203], [1.622, 5.599, 7.413], [5.988, 8.904, 1.51], [4.014, 2.158, 4.065], [2.083, 4.573, 3.634], [8.475, 0.41, 7.437], [2.402, 9.033, 0.283], [7.323, 2.624, 6.676], [0.123, 1.131, 7.273], [0.528, 3.679, 0.495], [1.563, 2.967, 8.792], [5.746, 5.827, 10.696], [6.146, 2.009, 0.982], [6.749, 5.224, 8.233], [7.01, 1.983, 9.263], [7.357, 7.876, 10.202], [3.506, 3.216, 1.596], [9.788, 4.196, 6.472], [7.948, 3.884, 0.195], [10.015, 7.131, 6.765], [10.545, 9.606, 6.367], [2.485, 9.539, 3.163], [7.601, 5.328, 5.177], [5.63, 8.17, 4.31], [7.779, 9.659, 5.247], [7.466, 2.717, 3.83], [8.027, 7.857, 2.782], [4.885, 8.574, 9.629], [3.413, 6.952, 1.925], [2.039, 1.301, 0.356], [4.131, 6.175, 8.071], [9.307, 5.979, 8.976], [5.349, 10.743, 4.256], [3.613, 3.092, 7.028], [4.127, 0.31, 1.929], [1.635, 7.917, 5.425], [8.116, 10.796, 10.631], [10.989, 0.151, 9.987]], "Sn": [[2.899, 7.215, 6.835], [5.821, 6.947, 8.893], [4.144, 1.719, 0.342], [3.422, 3.843, 5.112], [3.377, 0.276, 3.895], [8.016, 1.834, 0.033], [1.905, 7.078, 0.346], [6.954, 9.456, 3.379], [2.0, 1.809, 7.112], [0.034, 4.38, 4.911], [0.204, 6.677, 8.3], [0.518, 2.084, 10.231]]}}, "run_times": ["r²SCAN response to a field in our DFT code, 4 runs (96 to 101 atoms): 24 to 33 s each on one H100."]}